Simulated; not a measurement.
{"material": "amorphous Ga₀.₉Sn₀.₁O₁.₅₅ on GaN", "family": "amorphous insulators on GaN and silicon carbide", "design": {"channel": "GaN", "host": "Ga", "guest": "Sn", "share": 0.1, "nitrogen": 0}, "what": "one periodic stack of amorphous Ga₀.₉Sn₀.₁O₁.₅₅ and GaN(0001), with two interfaces", "formula": "Ga166Sn5H18N120O88", "method": "Quenched from the melt with the learned potential PET-MAD, and partly relaxed in r²SCAN with the channel's inner planes held. The barriers use this stack's line-up, HSE06 edges for the channel, and dielectric-dependent PBE0 edges for the vibrating glass. The channel is two mirrored halves, whose backs are capped with hydrogen and face each other across a gap.", "check_against_measurements": {"summary": "Barriers for holes were compared with 18 photoemission values from three groups, mostly of simple oxides on GaN. A change of insulator within one group's values was 0.63 eV off, against 1.03 eV for predicting no change, but among the metal oxides alone it was hardly better than predicting no change. Barriers for electrons failed the same check (1.6 eV off, no better than no change), and oxynitrides, the interface's own dipole and the other properties are unchecked.", "properties": {"barrier for holes": {"bar": "missed, with an error in a change of 0.63 eV, where 0.5 was allowed and predicting no change gives 1.03", "least_change_taken_as_resolved": "0.65 eV"}}, "failed": {"barrier for electrons": "an error in a change of 1.63 eV, against a bar of 0.50 and 1.60 for predicting no change"}}, "known_limit": "Against 12 measured cases on GaN and SiC, ten of this method's conduction edges were within about 0.8 eV, as often high as low. MgO's was about 3 eV too low, and that of an oxide of Al and Ti 1.5 eV too high. So a change in the barrier for electrons between insulators was no better than predicting none.", "caveats": ["By our own rule, a cell is partly crystallised if its cations' strongest Bragg peak is over half a perfect crystal's. Glassy ones have 0.15 to 0.4 of it, and some lie between.", "The hybrid's gaps of these glasses can miss those of real films by about 2 eV either way. Silica's is 9.9 eV against a measured 8.9 (Afanas'ev and Stesmans, 2000), and MgO's barriers on GaN are 2.3 eV for holes and 0.1 for electrons, against a measured 1.2 and 2.8 (Supardan and colleagues, 2019)."], "against_photoemission": "This very pair wasn't compared. In the check's Ga₂O₃ on GaN, the insulator's conduction edge over the channel's valence edge is 0.38 eV below one group's measured value, and the barrier for holes is within 0.1 eV of one group's measured value. This design may miss by another amount.", "quench_ps": 14.4, "partly_crystallised": false, "strongest_bragg_peak_of_the_cations": 0.246, "barriers_ev": {"electrons": -0.104, "holes": 1.288}, "r2scan_gap_at_one_k_point_ev": 2.277, "largest_force_left_ev_angstrom": 0.115, "structure_from_learned_potential": {"lattice_angstrom": [[9.567, 5.524, 0.0], [-9.567, 5.524, 0.0], [0.0, 0.0, 48.132]], "sites_fractional": [["Ga", 0.9989, 0.5005, 0.5853], ["Ga", 0.1672, 0.8345, 0.5836], ["Ga", 0.9986, 0.0004, 0.5813], ["Ga", 0.1741, 0.3359, 0.5815], ["Ga", 0.3338, 0.665, 0.5847], ["Ga", 0.3344, 0.1643, 0.583], ["Ga", 0.5034, 0.5013, 0.5827], ["Ga", 0.6645, 0.831, 0.5814], ["Ga", 0.5044, 0.0008, 0.5859], ["Ga", 0.6665, 0.3349, 0.5839], ["Ga", 0.8342, 0.6673, 0.5804], ["Ga", 0.8384, 0.171, 0.5789], ["N", 0.1663, 0.6662, 0.5712], ["N", 0.337, 0.9986, 0.5708], ["N", 0.1677, 0.165, 0.5691], ["N", 0.3374, 0.5018, 0.5692], ["N", 0.4982, 0.8341, 0.5703], ["N", 0.4999, 0.3319, 0.5699], ["N", 0.6669, 0.6652, 0.5681], ["N", 0.8321, 0.9995, 0.5684], ["N", 0.6668, 0.1677, 0.5699], ["N", 0.8338, 0.4983, 0.5697], ["N", 0.0032, 0.8368, 0.5688], ["N", 0.0085, 0.3413, 0.5692], ["Ga", 0.1667, 0.6663, 0.5301], ["Ga", 0.3342, 0.9995, 0.5298], ["Ga", 0.167, 0.1664, 0.5287], ["Ga", 0.3344, 0.5009, 0.529], ["Ga", 0.4991, 0.8337, 0.5297], ["Ga", 0.5003, 0.3333, 0.5293], ["Ga", 0.6663, 0.666, 0.5283], ["Ga", 0.8329, 0.9993, 0.5282], ["Ga", 0.6651, 0.1665, 0.5293], ["Ga", 0.8336, 0.499, 0.5292], ["Ga", 0.001, 0.8342, 0.5286], ["Ga", 0.0022, 0.336, 0.5288], ["N", 0.0, 0.5, 0.5157], ["N", 0.1667, 0.8333, 0.5157], ["N", 0.0, 0.0, 0.5157], ["N", 0.1667, 0.3333, 0.5157], ["N", 0.3333, 0.6667, 0.5157], ["N", 0.3333, 0.1667, 0.5157], ["N", 0.5, 0.5, 0.5157], ["N", 0.6667, 0.8333, 0.5157], ["N", 0.5, 0.0, 0.5157], ["N", 0.6667, 0.3333, 0.5157], ["N", 0.8333, 0.6667, 0.5157], ["N", 0.8333, 0.1667, 0.5157], ["Ga", 0.0, 0.5, 0.475], ["Ga", 0.1667, 0.8333, 0.475], ["Ga", 0.0, 0.0, 0.475], ["Ga", 0.1667, 0.3333, 0.475], ["Ga", 0.3333, 0.6667, 0.475], ["Ga", 0.3333, 0.1667, 0.475], ["Ga", 0.5, 0.5, 0.475], ["Ga", 0.6667, 0.8333, 0.475], ["Ga", 0.5, 0.0, 0.475], ["Ga", 0.6667, 0.3333, 0.475], ["Ga", 0.8333, 0.6667, 0.475], ["Ga", 0.8333, 0.1667, 0.475], ["N", 0.1667, 0.6667, 0.4617], ["N", 0.3333, 1.0, 0.4617], ["N", 0.1667, 0.1667, 0.4617], ["N", 0.3333, 0.5, 0.4617], ["N", 0.5, 0.8333, 0.4617], ["N", 0.5, 0.3333, 0.4617], ["N", 0.6667, 0.6667, 0.4617], ["N", 0.8333, 1.0, 0.4617], ["N", 0.6667, 0.1667, 0.4617], ["N", 0.8333, 0.5, 0.4617], ["N", 0.0, 0.8333, 0.4617], ["N", 1.0, 0.3333, 0.4617], ["Ga", 0.1667, 0.6667, 0.4211], ["Ga", 0.3333, 1.0, 0.4211], ["Ga", 0.1667, 0.1667, 0.4211], ["Ga", 0.3333, 0.5, 0.4211], ["Ga", 0.5, 0.8333, 0.4211], ["Ga", 0.5, 0.3333, 0.4211], ["Ga", 0.6667, 0.6667, 0.4211], ["Ga", 0.8333, 1.0, 0.4211], ["Ga", 0.6667, 0.1667, 0.4211], ["Ga", 0.8333, 0.5, 0.4211], ["Ga", 0.0, 0.8333, 0.4211], ["Ga", 1.0, 0.3333, 0.4211], ["N", 0.0, 0.5, 0.4078], ["N", 0.1667, 0.8333, 0.4078], ["N", 0.0, 0.0, 0.4078], ["N", 0.1667, 0.3333, 0.4078], ["N", 0.3333, 0.6667, 0.4078], ["N", 0.3333, 0.1667, 0.4078], ["N", 0.5, 0.5, 0.4078], ["N", 0.6667, 0.8333, 0.4078], ["N", 0.5, 0.0, 0.4078], ["N", 0.6667, 0.3333, 0.4078], ["N", 0.8333, 0.6667, 0.4078], ["N", 0.8333, 0.1667, 0.4078], ["Ga", 0.0, 0.5, 0.3671], ["Ga", 0.1667, 0.8333, 0.3671], ["Ga", 0.0, 0.0, 0.3671], ["Ga", 0.1667, 0.3333, 0.3671], ["Ga", 0.3333, 0.6667, 0.3671], ["Ga", 0.3333, 0.1667, 0.3671], ["Ga", 0.5, 0.5, 0.3671], ["Ga", 0.6667, 0.8333, 0.3671], ["Ga", 0.5, 0.0, 0.3671], ["Ga", 0.6667, 0.3333, 0.3671], ["Ga", 0.8333, 0.6667, 0.3671], ["Ga", 0.8333, 0.1667, 0.3671], ["N", 0.1667, 0.6667, 0.3538], ["N", 0.3333, 1.0, 0.3538], ["N", 0.1667, 0.1667, 0.3538], ["N", 0.3333, 0.5, 0.3538], ["N", 0.5, 0.8333, 0.3538], ["N", 0.5, 0.3333, 0.3538], ["N", 0.6667, 0.6667, 0.3538], ["N", 0.8333, 1.0, 0.3538], ["N", 0.6667, 0.1667, 0.3538], ["N", 0.8333, 0.5, 0.3538], ["N", 0.0, 0.8333, 0.3538], ["N", 1.0, 0.3333, 0.3538], ["H", 0.3333, 1.0, 0.3326], ["H", 0.1667, 0.1667, 0.3326], ["H", 0.3333, 0.5, 0.3326], ["H", 0.5, 0.8333, 0.3326], ["H", 0.6667, 0.6667, 0.3326], ["H", 0.6667, 0.1667, 0.3326], ["H", 0.8333, 0.5, 0.3326], ["H", 0.0, 0.8333, 0.3326], ["H", 1.0, 0.3333, 0.3326], ["Ga", 0.0016, 0.4998, 0.999], ["Ga", 0.1649, 0.8327, 0.999], ["Ga", 0.9993, 0.9978, 0.0018], ["Ga", 0.1627, 0.3298, 0.0002], ["Ga", 0.3299, 0.6624, 0.9998], ["Ga", 0.334, 0.1628, 0.9989], ["Ga", 0.4974, 0.495, 0.0013], ["Ga", 0.6627, 0.8318, 0.0002], ["Ga", 0.4951, 0.9969, 0.0005], ["Ga", 0.6653, 0.3313, 0.0007], ["Ga", 0.8329, 0.6685, 0.0004], ["Ga", 0.8304, 0.166, 0.9997], ["N", 0.1654, 0.6652, 0.0129], ["N", 0.3303, 0.9965, 0.0138], ["N", 0.1677, 0.1657, 0.0131], ["N", 0.3302, 0.4964, 0.0131], ["N", 0.4961, 0.8298, 0.0131], ["N", 0.4997, 0.331, 0.0139], ["N", 0.6644, 0.6659, 0.0134], ["N", 0.8298, 0.9987, 0.0128], ["N", 0.6642, 0.1626, 0.0136], ["N", 0.834, 0.5009, 0.0123], ["N", 0.998, 0.8318, 0.0142], ["N", 0.9964, 0.3312, 0.0137], ["Ga", 0.1665, 0.6669, 0.0534], ["Ga", 0.3328, 0.9997, 0.0537], ["Ga", 0.1677, 0.167, 0.0537], ["Ga", 0.3328, 0.4996, 0.0538], ["Ga", 0.4994, 0.8329, 0.0538], ["Ga", 0.4998, 0.3326, 0.054], ["Ga", 0.6668, 0.6668, 0.0539], ["Ga", 0.8327, 0.0002, 0.0538], ["Ga", 0.6665, 0.1659, 0.0539], ["Ga", 0.834, 0.5003, 0.0534], ["Ga", 0.0003, 0.8331, 0.0542], ["Ga", 0.9995, 0.3333, 0.0538], ["N", 0.0, 0.5, 0.0673], ["N", 0.1667, 0.8333, 0.0673], ["N", 0.0, 0.0, 0.0673], ["N", 0.1667, 0.3333, 0.0673], ["N", 0.3333, 0.6667, 0.0673], ["N", 0.3333, 0.1667, 0.0673], ["N", 0.5, 0.5, 0.0673], ["N", 0.6667, 0.8333, 0.0673], ["N", 0.5, 0.0, 0.0673], ["N", 0.6667, 0.3333, 0.0673], ["N", 0.8333, 0.6667, 0.0673], ["N", 0.8333, 0.1667, 0.0673], ["Ga", 0.0, 0.5, 0.1079], ["Ga", 0.1667, 0.8333, 0.1079], ["Ga", 0.0, 0.0, 0.1079], ["Ga", 0.1667, 0.3333, 0.1079], ["Ga", 0.3333, 0.6667, 0.1079], ["Ga", 0.3333, 0.1667, 0.1079], ["Ga", 0.5, 0.5, 0.1079], ["Ga", 0.6667, 0.8333, 0.1079], ["Ga", 0.5, 0.0, 0.1079], ["Ga", 0.6667, 0.3333, 0.1079], ["Ga", 0.8333, 0.6667, 0.1079], ["Ga", 0.8333, 0.1667, 0.1079], ["N", 0.1667, 0.6667, 0.1212], ["N", 0.3333, 1.0, 0.1212], ["N", 0.1667, 0.1667, 0.1212], ["N", 0.3333, 0.5, 0.1212], ["N", 0.5, 0.8333, 0.1212], ["N", 0.5, 0.3333, 0.1212], ["N", 0.6667, 0.6667, 0.1212], ["N", 0.8333, 1.0, 0.1212], ["N", 0.6667, 0.1667, 0.1212], ["N", 0.8333, 0.5, 0.1212], ["N", 0.0, 0.8333, 0.1212], ["N", 1.0, 0.3333, 0.1212], ["Ga", 0.1667, 0.6667, 0.1619], ["Ga", 0.3333, 1.0, 0.1619], ["Ga", 0.1667, 0.1667, 0.1619], ["Ga", 0.3333, 0.5, 0.1619], ["Ga", 0.5, 0.8333, 0.1619], ["Ga", 0.5, 0.3333, 0.1619], ["Ga", 0.6667, 0.6667, 0.1619], ["Ga", 0.8333, 1.0, 0.1619], ["Ga", 0.6667, 0.1667, 0.1619], ["Ga", 0.8333, 0.5, 0.1619], ["Ga", 0.0, 0.8333, 0.1619], ["Ga", 1.0, 0.3333, 0.1619], ["N", 0.0, 0.5, 0.1752], ["N", 0.1667, 0.8333, 0.1752], ["N", 0.0, 0.0, 0.1752], ["N", 0.1667, 0.3333, 0.1752], ["N", 0.3333, 0.6667, 0.1752], ["N", 0.3333, 0.1667, 0.1752], ["N", 0.5, 0.5, 0.1752], ["N", 0.6667, 0.8333, 0.1752], ["N", 0.5, 0.0, 0.1752], ["N", 0.6667, 0.3333, 0.1752], ["N", 0.8333, 0.6667, 0.1752], ["N", 0.8333, 0.1667, 0.1752], ["Ga", 0.0, 0.5, 0.2158], ["Ga", 0.1667, 0.8333, 0.2158], ["Ga", 0.0, 0.0, 0.2158], ["Ga", 0.1667, 0.3333, 0.2158], ["Ga", 0.3333, 0.6667, 0.2158], ["Ga", 0.3333, 0.1667, 0.2158], ["Ga", 0.5, 0.5, 0.2158], ["Ga", 0.6667, 0.8333, 0.2158], ["Ga", 0.5, 0.0, 0.2158], ["Ga", 0.6667, 0.3333, 0.2158], ["Ga", 0.8333, 0.6667, 0.2158], ["Ga", 0.8333, 0.1667, 0.2158], ["N", 0.1667, 0.6667, 0.2291], ["N", 0.3333, 1.0, 0.2291], ["N", 0.1667, 0.1667, 0.2291], ["N", 0.3333, 0.5, 0.2291], ["N", 0.5, 0.8333, 0.2291], ["N", 0.5, 0.3333, 0.2291], ["N", 0.6667, 0.6667, 0.2291], ["N", 0.8333, 1.0, 0.2291], ["N", 0.6667, 0.1667, 0.2291], ["N", 0.8333, 0.5, 0.2291], ["N", 0.0, 0.8333, 0.2291], ["N", 1.0, 0.3333, 0.2291], ["H", 0.3333, 1.0, 0.2503], ["H", 0.1667, 0.1667, 0.2503], ["H", 0.3333, 0.5, 0.2503], ["H", 0.5, 0.8333, 0.2503], ["H", 0.6667, 0.6667, 0.2503], ["H", 0.6667, 0.1667, 0.2503], ["H", 0.8333, 0.5, 0.2503], ["H", 0.0, 0.8333, 0.2503], ["H", 1.0, 0.3333, 0.2503], ["Ga", 0.5337, 0.6649, 0.6435], ["O", 0.1228, 0.5775, 0.6725], ["O", 0.7357, 0.1302, 0.81], ["O", 0.2704, 0.3174, 0.7149], ["O", 0.9891, 0.5336, 0.8605], ["O", 0.6758, 0.3072, 0.963], ["O", 0.5645, 0.8628, 0.8337], ["O", 0.4912, 0.8374, 0.9082], ["Ga", 0.0658, 0.1851, 0.8391], ["O", 0.4949, 0.5812, 0.8498], ["Ga", 0.0054, 0.5222, 0.8977], ["Sn", 0.3367, 0.1938, 0.793], ["O", 0.4452, 0.3128, 0.8273], ["Ga", 0.4807, 0.8286, 0.9457], ["O", 0.7949, 0.0808, 0.7219], ["Ga", 0.4465, 0.4191, 0.9293], ["O", 0.5944, 0.5936, 0.9139], ["O", 0.1589, 0.9063, 0.7165], ["O", 0.4066, 0.8627, 0.7315], ["O", 0.659, 0.4693, 0.8716], ["O", 0.003, 0.2636, 0.6666], ["O", 0.3889, 0.9532, 0.8764], ["Ga", 0.8633, 0.956, 0.7323], ["Ga", 0.0363, 0.5239, 0.7705], ["O", 0.7798, 0.8912, 0.8089], ["Ga", 0.9086, 0.5644, 0.8285], ["O", 0.1441, 0.3246, 0.9619], ["Sn", 0.1121, 0.8714, 0.7578], ["O", 0.151, 0.7083, 0.7572], ["O", 0.4932, 0.2933, 0.9167], ["Ga", 0.7887, 0.2203, 0.8442], ["O", 0.5596, 0.276, 0.7814], ["Ga", 0.8542, 0.1139, 0.6861], ["O", 0.8465, 0.1748, 0.9597], ["O", 0.9903, 0.8336, 0.6621], ["O", 0.3303, 0.1577, 0.6215], ["Sn", 0.6271, 0.9294, 0.7922], ["O", 0.3671, 0.1485, 0.7173], ["O", 0.0538, 0.5679, 0.8086], ["O", 0.9741, 0.0057, 0.6209], ["Ga", 0.3546, 0.9723, 0.7074], ["O", 0.65, 0.6137, 0.7765], ["O", 0.1423, 0.8282, 0.962], ["O", 0.1867, 0.2132, 0.8116], ["O", 0.1545, 0.8383, 0.6222], ["O", 0.989, 0.5203, 0.6243], ["O", 0.5213, 0.5069, 0.9633], ["O", 0.2724, 0.4968, 0.819], ["O", 0.5492, 0.0508, 0.6971], ["O", 0.5153, 0.3513, 0.6705], ["Ga", 0.5108, 0.9453, 0.663], ["Ga", 0.2971, 0.433, 0.7454], ["O", 0.2967, 0.4357, 0.9186], ["O", 0.8107, 0.6522, 0.8302], ["O", 0.38, 0.3596, 0.7691], ["Ga", 0.7202, 0.2494, 0.783], ["O", 0.0461, 0.0246, 0.7466], ["O", 0.7052, 0.7261, 0.6642], ["Ga", 0.9917, 0.6842, 0.6406], ["O", 0.3701, 0.4994, 0.6642], ["Ga", 0.7462, 0.921, 0.8478], ["Ga", 0.6163, 0.3564, 0.8407], ["Ga", 0.0079, 0.178, 0.634], ["O", 0.9426, 0.7548, 0.7778], ["O", 0.832, 0.7029, 0.9619], ["Ga", 0.2266, 0.9955, 0.6467], ["Ga", 0.3281, 0.7063, 0.755], ["Ga", 0.4136, 0.6855, 0.8291], ["O", 0.3522, 0.6483, 0.6216], ["O", 0.2137, 0.141, 0.6669], ["O", 0.271, 0.0039, 0.7815], ["O", 0.9766, 0.8366, 0.9097], ["Ga", 0.4529, 0.3346, 0.7073], ["Ga", 0.1225, 0.5045, 0.8376], ["Ga", 0.6226, 0.6778, 0.7415], ["Ga", 0.318, 0.7742, 0.8876], ["O", 0.7384, 0.0653, 0.8685], ["O", 0.007, 0.4806, 0.9606], ["Ga", 0.5698, 0.0276, 0.8873], ["O", 0.9574, 0.0236, 0.6955], ["O", 0.7196, 0.034, 0.6593], ["Ga", 0.976, 0.4205, 0.6588], ["Ga", 0.0083, 0.848, 0.9463], ["O", 0.2125, 0.2937, 0.8648], ["Ga", 0.2879, 0.6138, 0.6588], ["O", 0.6689, 0.8086, 0.6187], ["O", 0.7493, 0.8129, 0.877], ["O", 0.7949, 0.7628, 0.7211], ["O", 0.6351, 0.8147, 0.9608], ["O", 0.6859, 0.8688, 0.7534], ["Sn", 0.351, 0.3298, 0.6442], ["Ga", 0.6932, 0.4076, 0.6571], ["Ga", 0.9364, 0.947, 0.8901], ["O", 0.3617, 0.1697, 0.962], ["Ga", 0.6546, 0.3328, 0.8975], ["O", 0.8599, 0.3893, 0.7633], ["O", 0.2776, 0.6617, 0.8558], ["O", 0.1794, 0.3116, 0.6202], ["Ga", 0.1461, 0.3058, 0.8985], ["O", 0.0374, 0.3781, 0.9119], ["O", 0.769, 0.3761, 0.821], ["O", 0.8504, 0.6859, 0.618], ["O", 0.1781, 0.6491, 0.9119], ["O", 0.4348, 0.617, 0.7376], ["O", 0.6273, 0.16, 0.9165], ["Ga", 0.8025, 0.7411, 0.799], ["Ga", 0.7123, 0.1746, 0.6365], ["Ga", 0.5058, 0.1627, 0.9447], ["O", 0.9544, 0.0156, 0.8541], ["O", 0.538, 0.0242, 0.6245], ["O", 0.0206, 0.1234, 0.9106], ["O", 0.3283, 0.9396, 0.6683], ["O", 0.4898, 0.9867, 0.9618], ["O", 0.6404, 0.2309, 0.8637], ["Ga", 0.8379, 0.3325, 0.945], ["O", 0.831, 0.4362, 0.9143], ["Ga", 0.6656, 0.6736, 0.9475], ["O", 0.4637, 0.7634, 0.6679], ["Ga", 0.3484, 0.4048, 0.8383], ["Sn", 0.1582, 0.0975, 0.7089], ["Ga", 0.8344, 0.8296, 0.636], ["Ga", 0.1791, 0.5065, 0.9405], ["Ga", 0.9985, 0.1558, 0.9478], ["O", 0.3304, 0.6586, 0.9606], ["O", 0.6721, 0.3207, 0.6222], ["O", 0.9885, 0.3027, 0.8413], ["Ga", 0.8386, 0.7224, 0.6868], ["Ga", 0.6026, 0.9977, 0.7298], ["O", 0.5903, 0.4749, 0.7278], ["O", 0.8445, 0.5697, 0.6701], ["O", 0.8702, 0.2049, 0.6165], ["O", 0.7865, 0.3076, 0.6667], ["Ga", 0.6346, 0.6225, 0.876], ["O", 0.1874, 0.5024, 0.7578], ["O", 0.5074, 0.4931, 0.6211], ["O", 0.4302, 0.7589, 0.789], ["O", 0.9936, 0.9999, 0.963], ["Ga", 0.5782, 0.4319, 0.7652], ["O", 0.6166, 0.0683, 0.765]]}, "structure_after_r2scan": {"lattice_angstrom": [[9.567, 5.524, 0.0], [-9.567, 5.524, 0.0], [0.0, 0.0, 48.132]], "sites_fractional": [["Ga", 0.9987, 0.5027, 0.5855], ["Ga", 0.1668, 0.8364, 0.5839], ["Ga", 0.998, 0.001, 0.582], ["Ga", 0.1733, 0.3368, 0.5816], ["Ga", 0.3333, 0.6656, 0.5848], ["Ga", 0.335, 0.1663, 0.5827], ["Ga", 0.5033, 0.5024, 0.5827], ["Ga", 0.6644, 0.8322, 0.5817], ["Ga", 0.5042, 0.0014, 0.5858], ["Ga", 0.6664, 0.3356, 0.5837], ["Ga", 0.8335, 0.6685, 0.5807], ["Ga", 0.8384, 0.172, 0.5791], ["N", 0.1664, 0.6683, 0.5714], ["N", 0.337, 0.9999, 0.571], ["N", 0.1671, 0.1655, 0.5694], ["N", 0.337, 0.5024, 0.5693], ["N", 0.4979, 0.8346, 0.5704], ["N", 0.5004, 0.3335, 0.5698], ["N", 0.6667, 0.6666, 0.5683], ["N", 0.8322, 0.0006, 0.5686], ["N", 0.6669, 0.1685, 0.5699], ["N", 0.8337, 0.4998, 0.5699], ["N", 0.0027, 0.8378, 0.569], ["N", 0.0082, 0.3427, 0.5694], ["Ga", 0.1666, 0.6666, 0.5301], ["Ga", 0.3342, 0.9996, 0.5298], ["Ga", 0.1668, 0.1663, 0.5289], ["Ga", 0.3342, 0.5009, 0.5291], ["Ga", 0.4991, 0.8337, 0.5297], ["Ga", 0.5003, 0.3337, 0.5292], ["Ga", 0.6663, 0.6663, 0.5285], ["Ga", 0.833, 0.9993, 0.5284], ["Ga", 0.6652, 0.1665, 0.5293], ["Ga", 0.8336, 0.4994, 0.5293], ["Ga", 0.001, 0.8343, 0.5288], ["Ga", 0.0022, 0.3363, 0.5288], ["N", 0.0, 0.5, 0.5157], ["N", 0.1667, 0.8333, 0.5157], ["N", 0.0, 0.0, 0.5157], ["N", 0.1667, 0.3333, 0.5157], ["N", 0.3333, 0.6667, 0.5157], ["N", 0.3333, 0.1667, 0.5157], ["N", 0.5, 0.5, 0.5157], ["N", 0.6667, 0.8333, 0.5157], ["N", 0.5, 0.0, 0.5157], ["N", 0.6667, 0.3333, 0.5157], ["N", 0.8333, 0.6667, 0.5157], ["N", 0.8333, 0.1667, 0.5157], ["Ga", 0.0, 0.5, 0.475], ["Ga", 0.1667, 0.8333, 0.475], ["Ga", 0.0, 0.0, 0.475], ["Ga", 0.1667, 0.3333, 0.475], ["Ga", 0.3333, 0.6667, 0.475], ["Ga", 0.3333, 0.1667, 0.475], ["Ga", 0.5, 0.5, 0.475], ["Ga", 0.6667, 0.8333, 0.475], ["Ga", 0.5, 0.0, 0.475], ["Ga", 0.6667, 0.3333, 0.475], ["Ga", 0.8333, 0.6667, 0.475], ["Ga", 0.8333, 0.1667, 0.475], ["N", 0.1667, 0.6667, 0.4617], ["N", 0.3333, 1.0, 0.4617], ["N", 0.1667, 0.1667, 0.4617], ["N", 0.3333, 0.5, 0.4617], ["N", 0.5, 0.8333, 0.4617], ["N", 0.5, 0.3333, 0.4617], ["N", 0.6667, 0.6667, 0.4617], ["N", 0.8333, 1.0, 0.4617], ["N", 0.6667, 0.1667, 0.4617], ["N", 0.8333, 0.5, 0.4617], ["N", 0.0, 0.8333, 0.4617], ["N", 1.0, 0.3333, 0.4617], ["Ga", 0.1667, 0.6667, 0.4211], ["Ga", 0.3333, 1.0, 0.4211], ["Ga", 0.1667, 0.1667, 0.4211], ["Ga", 0.3333, 0.5, 0.4211], ["Ga", 0.5, 0.8333, 0.4211], ["Ga", 0.5, 0.3333, 0.4211], ["Ga", 0.6667, 0.6667, 0.4211], ["Ga", 0.8333, 1.0, 0.4211], ["Ga", 0.6667, 0.1667, 0.4211], ["Ga", 0.8333, 0.5, 0.4211], ["Ga", 0.0, 0.8333, 0.4211], ["Ga", 1.0, 0.3333, 0.4211], ["N", 0.0, 0.5, 0.4078], ["N", 0.1667, 0.8333, 0.4078], ["N", 0.0, 0.0, 0.4078], ["N", 0.1667, 0.3333, 0.4078], ["N", 0.3333, 0.6667, 0.4078], ["N", 0.3333, 0.1667, 0.4078], ["N", 0.5, 0.5, 0.4078], ["N", 0.6667, 0.8333, 0.4078], ["N", 0.5, 0.0, 0.4078], ["N", 0.6667, 0.3333, 0.4078], ["N", 0.8333, 0.6667, 0.4078], ["N", 0.8333, 0.1667, 0.4078], ["Ga", 0.0, 0.5, 0.3671], ["Ga", 0.1667, 0.8333, 0.3671], ["Ga", 0.0, 0.0, 0.3671], ["Ga", 0.1667, 0.3333, 0.3671], ["Ga", 0.3333, 0.6667, 0.3671], ["Ga", 0.3333, 0.1667, 0.3671], ["Ga", 0.5, 0.5, 0.3671], ["Ga", 0.6667, 0.8333, 0.3671], ["Ga", 0.5, 0.0, 0.3671], ["Ga", 0.6667, 0.3333, 0.3671], ["Ga", 0.8333, 0.6667, 0.3671], ["Ga", 0.8333, 0.1667, 0.3671], ["N", 0.1667, 0.6667, 0.3538], ["N", 0.3333, 1.0, 0.3538], ["N", 0.1667, 0.1667, 0.3538], ["N", 0.3333, 0.5, 0.3538], ["N", 0.5, 0.8333, 0.3538], ["N", 0.5, 0.3333, 0.3538], ["N", 0.6667, 0.6667, 0.3538], ["N", 0.8333, 1.0, 0.3538], ["N", 0.6667, 0.1667, 0.3538], ["N", 0.8333, 0.5, 0.3538], ["N", 0.0, 0.8333, 0.3538], ["N", 1.0, 0.3333, 0.3538], ["H", 0.3333, 1.0, 0.3326], ["H", 0.1667, 0.1667, 0.3326], ["H", 0.3333, 0.5, 0.3326], ["H", 0.5, 0.8333, 0.3326], ["H", 0.6667, 0.6667, 0.3326], ["H", 0.6667, 0.1667, 0.3326], ["H", 0.8333, 0.5, 0.3326], ["H", 0.0, 0.8333, 0.3326], ["H", 1.0, 0.3333, 0.3326], ["Ga", 0.0028, 0.5005, 0.9989], ["Ga", 0.1653, 0.8335, 0.999], ["Ga", 0.0002, 0.9989, 0.0017], ["Ga", 0.1641, 0.331, 0.0002], ["Ga", 0.3307, 0.6633, 0.9997], ["Ga", 0.3351, 0.1638, 0.9989], ["Ga", 0.4984, 0.4957, 0.001], ["Ga", 0.6634, 0.8327, 0.0001], ["Ga", 0.4959, 0.9976, 0.0004], ["Ga", 0.6665, 0.3319, 0.0006], ["Ga", 0.8338, 0.6697, 0.0002], ["Ga", 0.8317, 0.1668, 0.9996], ["N", 0.1665, 0.6661, 0.0128], ["N", 0.3311, 0.9971, 0.0138], ["N", 0.1688, 0.1667, 0.0131], ["N", 0.3315, 0.4975, 0.013], ["N", 0.4968, 0.8305, 0.0131], ["N", 0.5013, 0.3322, 0.0138], ["N", 0.6652, 0.6668, 0.0133], ["N", 0.8308, 0.9996, 0.0127], ["N", 0.6654, 0.1633, 0.0135], ["N", 0.8351, 0.5019, 0.0121], ["N", 0.9987, 0.8329, 0.0142], ["N", 0.9977, 0.3321, 0.0137], ["Ga", 0.1665, 0.6668, 0.0534], ["Ga", 0.3327, 0.9996, 0.0538], ["Ga", 0.1679, 0.1672, 0.0537], ["Ga", 0.3329, 0.4997, 0.0538], ["Ga", 0.4993, 0.833, 0.0538], ["Ga", 0.5, 0.3327, 0.054], ["Ga", 0.6668, 0.6669, 0.0539], ["Ga", 0.8328, 0.0003, 0.0537], ["Ga", 0.6666, 0.1659, 0.0539], ["Ga", 0.834, 0.5005, 0.0534], ["Ga", 0.0003, 0.8332, 0.0542], ["Ga", 0.9996, 0.3333, 0.0538], ["N", 0.0, 0.5, 0.0673], ["N", 0.1667, 0.8333, 0.0673], ["N", 0.0, 0.0, 0.0673], ["N", 0.1667, 0.3333, 0.0673], ["N", 0.3333, 0.6667, 0.0673], ["N", 0.3333, 0.1667, 0.0673], ["N", 0.5, 0.5, 0.0673], ["N", 0.6667, 0.8333, 0.0673], ["N", 0.5, 0.0, 0.0673], ["N", 0.6667, 0.3333, 0.0673], ["N", 0.8333, 0.6667, 0.0673], ["N", 0.8333, 0.1667, 0.0673], ["Ga", 0.0, 0.5, 0.1079], ["Ga", 0.1667, 0.8333, 0.1079], ["Ga", 0.0, 0.0, 0.1079], ["Ga", 0.1667, 0.3333, 0.1079], ["Ga", 0.3333, 0.6667, 0.1079], ["Ga", 0.3333, 0.1667, 0.1079], ["Ga", 0.5, 0.5, 0.1079], ["Ga", 0.6667, 0.8333, 0.1079], ["Ga", 0.5, 0.0, 0.1079], ["Ga", 0.6667, 0.3333, 0.1079], ["Ga", 0.8333, 0.6667, 0.1079], ["Ga", 0.8333, 0.1667, 0.1079], ["N", 0.1667, 0.6667, 0.1212], ["N", 0.3333, 1.0, 0.1212], ["N", 0.1667, 0.1667, 0.1212], ["N", 0.3333, 0.5, 0.1212], ["N", 0.5, 0.8333, 0.1212], ["N", 0.5, 0.3333, 0.1212], ["N", 0.6667, 0.6667, 0.1212], ["N", 0.8333, 1.0, 0.1212], ["N", 0.6667, 0.1667, 0.1212], ["N", 0.8333, 0.5, 0.1212], ["N", 0.0, 0.8333, 0.1212], ["N", 1.0, 0.3333, 0.1212], ["Ga", 0.1667, 0.6667, 0.1619], ["Ga", 0.3333, 1.0, 0.1619], ["Ga", 0.1667, 0.1667, 0.1619], ["Ga", 0.3333, 0.5, 0.1619], ["Ga", 0.5, 0.8333, 0.1619], ["Ga", 0.5, 0.3333, 0.1619], ["Ga", 0.6667, 0.6667, 0.1619], ["Ga", 0.8333, 1.0, 0.1619], ["Ga", 0.6667, 0.1667, 0.1619], ["Ga", 0.8333, 0.5, 0.1619], ["Ga", 0.0, 0.8333, 0.1619], ["Ga", 1.0, 0.3333, 0.1619], ["N", 0.0, 0.5, 0.1752], ["N", 0.1667, 0.8333, 0.1752], ["N", 0.0, 0.0, 0.1752], ["N", 0.1667, 0.3333, 0.1752], ["N", 0.3333, 0.6667, 0.1752], ["N", 0.3333, 0.1667, 0.1752], ["N", 0.5, 0.5, 0.1752], ["N", 0.6667, 0.8333, 0.1752], ["N", 0.5, 0.0, 0.1752], ["N", 0.6667, 0.3333, 0.1752], ["N", 0.8333, 0.6667, 0.1752], ["N", 0.8333, 0.1667, 0.1752], ["Ga", 0.0, 0.5, 0.2158], ["Ga", 0.1667, 0.8333, 0.2158], ["Ga", 0.0, 0.0, 0.2158], ["Ga", 0.1667, 0.3333, 0.2158], ["Ga", 0.3333, 0.6667, 0.2158], ["Ga", 0.3333, 0.1667, 0.2158], ["Ga", 0.5, 0.5, 0.2158], ["Ga", 0.6667, 0.8333, 0.2158], ["Ga", 0.5, 0.0, 0.2158], ["Ga", 0.6667, 0.3333, 0.2158], ["Ga", 0.8333, 0.6667, 0.2158], ["Ga", 0.8333, 0.1667, 0.2158], ["N", 0.1667, 0.6667, 0.2291], ["N", 0.3333, 1.0, 0.2291], ["N", 0.1667, 0.1667, 0.2291], ["N", 0.3333, 0.5, 0.2291], ["N", 0.5, 0.8333, 0.2291], ["N", 0.5, 0.3333, 0.2291], ["N", 0.6667, 0.6667, 0.2291], ["N", 0.8333, 1.0, 0.2291], ["N", 0.6667, 0.1667, 0.2291], ["N", 0.8333, 0.5, 0.2291], ["N", 0.0, 0.8333, 0.2291], ["N", 1.0, 0.3333, 0.2291], ["H", 0.3333, 1.0, 0.2503], ["H", 0.1667, 0.1667, 0.2503], ["H", 0.3333, 0.5, 0.2503], ["H", 0.5, 0.8333, 0.2503], ["H", 0.6667, 0.6667, 0.2503], ["H", 0.6667, 0.1667, 0.2503], ["H", 0.8333, 0.5, 0.2503], ["H", 0.0, 0.8333, 0.2503], ["H", 1.0, 0.3333, 0.2503], ["Ga", 0.5296, 0.6667, 0.6436], ["O", 0.1201, 0.5812, 0.6727], ["O", 0.7364, 0.1338, 0.8098], ["O", 0.2658, 0.3178, 0.7149], ["O", 0.9864, 0.5333, 0.8602], ["O", 0.6781, 0.3072, 0.9629], ["O", 0.5637, 0.8662, 0.8337], ["O", 0.4901, 0.8384, 0.9079], ["Ga", 0.0671, 0.1878, 0.8374], ["O", 0.5001, 0.5913, 0.8507], ["Ga", 0.0053, 0.5216, 0.8972], ["Sn", 0.3296, 0.1964, 0.7929], ["O", 0.4363, 0.3118, 0.828], ["Ga", 0.4809, 0.8298, 0.9454], ["O", 0.7941, 0.0869, 0.7222], ["Ga", 0.449, 0.4227, 0.9288], ["O", 0.5974, 0.5968, 0.9136], ["O", 0.1579, 0.9084, 0.7163], ["O", 0.4035, 0.8651, 0.732], ["O", 0.6567, 0.4684, 0.8712], ["O", 0.0015, 0.2689, 0.6668], ["O", 0.3868, 0.9531, 0.876], ["Ga", 0.8603, 0.9594, 0.7317], ["Ga", 0.0318, 0.526, 0.77], ["O", 0.7769, 0.8923, 0.8086], ["Ga", 0.9061, 0.5649, 0.8283], ["O", 0.1476, 0.3273, 0.9617], ["Sn", 0.1103, 0.8746, 0.7576], ["O", 0.1477, 0.7105, 0.7572], ["O", 0.4952, 0.296, 0.9167], ["Ga", 0.7884, 0.2214, 0.8442], ["O", 0.5549, 0.2798, 0.7821], ["Ga", 0.8523, 0.1215, 0.6864], ["O", 0.8503, 0.1774, 0.9597], ["O", 0.9788, 0.8314, 0.6632], ["O", 0.3344, 0.1643, 0.6214], ["Sn", 0.6255, 0.9329, 0.7923], ["O", 0.3653, 0.1514, 0.7168], ["O", 0.0502, 0.5662, 0.8083], ["O", 0.9712, 0.0074, 0.6214], ["Ga", 0.3538, 0.9753, 0.7077], ["O", 0.648, 0.6179, 0.7765], ["O", 0.1422, 0.8292, 0.9621], ["O", 0.1618, 0.1905, 0.8075], ["O", 0.1511, 0.845, 0.6226], ["O", 0.9872, 0.5253, 0.6244], ["O", 0.5222, 0.5093, 0.963], ["O", 0.2739, 0.4956, 0.8196], ["O", 0.5483, 0.0522, 0.6977], ["O", 0.5118, 0.3528, 0.6705], ["Ga", 0.5104, 0.9482, 0.6634], ["Ga", 0.2914, 0.434, 0.7454], ["O", 0.2979, 0.4366, 0.9176], ["O", 0.81, 0.6554, 0.8303], ["O", 0.3762, 0.3635, 0.7692], ["Ga", 0.7162, 0.2531, 0.7832], ["O", 0.0419, 0.0239, 0.746], ["O", 0.6966, 0.7232, 0.6646], ["Ga", 0.9882, 0.6892, 0.6411], ["O", 0.3659, 0.5008, 0.6646], ["Ga", 0.7469, 0.9234, 0.8477], ["Ga", 0.6108, 0.3542, 0.8403], ["Ga", 0.007, 0.18, 0.6346], ["O", 0.9427, 0.7575, 0.7782], ["O", 0.8333, 0.7062, 0.9618], ["Ga", 0.2359, 0.0054, 0.6459], ["Ga", 0.3239, 0.7074, 0.755], ["Ga", 0.4112, 0.6899, 0.8284], ["O", 0.3488, 0.6485, 0.6218], ["O", 0.2114, 0.1424, 0.6665], ["O", 0.2732, 0.0106, 0.7798], ["O", 0.9804, 0.8415, 0.9094], ["Ga", 0.449, 0.3374, 0.7073], ["Ga", 0.1203, 0.5043, 0.8371], ["Ga", 0.6177, 0.6806, 0.7415], ["Ga", 0.3169, 0.7743, 0.8873], ["O", 0.7374, 0.0663, 0.8685], ["O", 0.0091, 0.4816, 0.9605], ["Ga", 0.5679, 0.0274, 0.8868], ["O", 0.9556, 0.0301, 0.6954], ["O", 0.7174, 0.0361, 0.6598], ["Ga", 0.9732, 0.425, 0.6588], ["Ga", 0.0096, 0.8505, 0.946], ["O", 0.2127, 0.2936, 0.8638], ["Ga", 0.2848, 0.6162, 0.659], ["O", 0.6665, 0.811, 0.6191], ["O", 0.7532, 0.8169, 0.8769], ["O", 0.7891, 0.765, 0.7212], ["O", 0.6348, 0.8161, 0.9608], ["O", 0.6796, 0.8726, 0.7529], ["Sn", 0.3494, 0.3339, 0.6442], ["Ga", 0.6888, 0.4061, 0.6569], ["Ga", 0.94, 0.9511, 0.8893], ["O", 0.365, 0.1719, 0.9621], ["Ga", 0.6545, 0.3321, 0.8971], ["O", 0.8541, 0.3934, 0.7632], ["O", 0.2749, 0.6636, 0.8552], ["O", 0.1779, 0.3127, 0.6204], ["Ga", 0.1464, 0.3062, 0.8976], ["O", 0.0384, 0.3786, 0.9114], ["O", 0.765, 0.3775, 0.8207], ["O", 0.8479, 0.6895, 0.6183], ["O", 0.1779, 0.6488, 0.9116], ["O", 0.4296, 0.6184, 0.7379], ["O", 0.6254, 0.1588, 0.916], ["Ga", 0.8016, 0.7434, 0.7989], ["Ga", 0.7109, 0.1751, 0.6363], ["Ga", 0.5074, 0.1645, 0.9445], ["O", 0.9547, 0.021, 0.8539], ["O", 0.5364, 0.025, 0.6245], ["O", 0.0234, 0.1255, 0.9104], ["O", 0.3299, 0.9453, 0.6684], ["O", 0.4898, 0.9871, 0.9618], ["O", 0.6373, 0.23, 0.8632], ["Ga", 0.8406, 0.3343, 0.9449], ["O", 0.8312, 0.4351, 0.914], ["Ga", 0.6669, 0.6763, 0.9473], ["O", 0.4605, 0.7657, 0.668], ["Ga", 0.3575, 0.4176, 0.8408], ["Sn", 0.1552, 0.0978, 0.7085], ["Ga", 0.8304, 0.8314, 0.637], ["Ga", 0.1809, 0.5072, 0.94], ["Ga", 0.0023, 0.1586, 0.9475], ["O", 0.3309, 0.6595, 0.9604], ["O", 0.6689, 0.3202, 0.6221], ["O", 0.9882, 0.3041, 0.8413], ["Ga", 0.8279, 0.7162, 0.6872], ["Ga", 0.6006, 0.9987, 0.7304], ["O", 0.5858, 0.4779, 0.7279], ["O", 0.8383, 0.5672, 0.6704], ["O", 0.8694, 0.2063, 0.6167], ["O", 0.784, 0.3083, 0.6666], ["Ga", 0.6421, 0.627, 0.8759], ["O", 0.1819, 0.5027, 0.7579], ["O", 0.5048, 0.4954, 0.6211], ["O", 0.4271, 0.7614, 0.7892], ["O", 0.9964, 0.0028, 0.963], ["Ga", 0.5733, 0.4352, 0.7654], ["O", 0.613, 0.0718, 0.7655]]}, "definitions": "The barrier for holes is the channel's valence edge less the insulator's, and that for electrons is the insulator's conduction edge less the channel's. By our own rule, the glass's valence edge passes over one filled level for every 20 anions, which in oxides usually puts it 0.2 to 0.7 eV under the highest, and with nitrogen can put it further. Its conduction edge passes over up to as many empty levels that are spread over fewer than ten atoms.", "run_times": ["r²SCAN and HSE06 on the channel's crystal (4 atoms): 11 s on 16 vCPUs (Intel Xeon).", "melt, quench and vibrations of the glass with PET-MAD, 6 runs (125 atoms): 1,411 to 2,891 s each on 4 vCPUs (AMD EPYC, Intel Xeon).", "r²SCAN relaxation of the glass in the DFT code, 6 runs (125 atoms): 175 to 700 s each on 16 vCPUs (Intel Xeon).", "levels of the glass in the DFT code, once with HSE06 and twice with dielectric-dependent PBE0, 6 runs (125 atoms): 685 to 1,066 s each on 16 vCPUs (Intel Xeon).", "melt and quench of the insulator on the channel with PET-MAD, 10 runs (307 atoms): 1,466 to 2,590 s each on 16 vCPUs (AMD EPYC).", "r²SCAN relaxation of the stack in the DFT code, 10 runs (397 atoms): 302 to 937 s each on 16 vCPUs (AMD EPYC, Intel Xeon)."]}